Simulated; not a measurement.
{"material": "amorphous SiO₂/largely crystalline HfO₂ with an oxide layer of 50% Mo and 50% Pr", "family": "dipole layers between amorphous silica and largely crystalline hafnia", "design": {"dopant": "Pr", "codopant": "Mo", "share": 50}, "added_cations_1e14_per_cm2": {"Mo": 3.63, "Pr": 3.63}, "method": "Learned potentials made this structure. NEP89 quenched the two films, and PET-MAD relaxed them, and then, with every mass set to 25 u, melted the middle of the stack at 5000 K, held it at 3200 K for 4.5 ps, cooled it to 1400 K in 9 ps and then to 100 K, and relaxed it. r²SCAN in our DFT code at 500 eV (PAW, Γ point, dipole correction) then relaxed it for up to 12 steps, towards 0.12 eV/Å. Atoms tagged 0 stayed where the potentials put them, and those tagged 2 moved as one body. The undoped stacks' and crystalline oxides' values were calculated beforehand in our DFT code, with the same PAW files. A threshold shift is the vacuum step of a blank, which is the same stack with a layer of HfO₂, less this stack's. The learned potential is poor for open 4f shells, so it melted La in place of Pr, and only the DFT relaxation tells the two apart. There Pr is trivalent, with its 4f electrons held in the core, so their levels are left out of the gap.", "check_against_measurements": "This method missed its check: for six elements, differences between mean shifts were 0.32 V off, where 0.25 was allowed and predicting no change gives 0.44. That supports a large change's direction, and not its size. The other quantities are unchecked. No measured shift was compared for Mo. No measured shift was compared for Pr.", "limits": "There is no silicon channel, gate metal or fixed charge, and the layer was put at the interface by hand. The potentials have no explicit long-range electrostatics. PET-MAD's energies favour large dipoles more than r²SCAN's do, so it probably exaggerates differences between layers. The slab's free faces can set its gap. The melt's height is fixed by an assumed volume for each oxide, which the added thickness mostly repeats.", "note": "This is one small glass. Its step scatters from glass to glass by 0.6 to 1.2 V, depending on the layer, so only the mean of many is a prediction. A state's shares are as our DFT code divides it among the atoms, and another division would give other shares.", "caution": "Some of these results are doubtful; see the notes after them.", "zero_of_the_shifts": "The blank only adds HfO₂ to HfO₂, which should shift nothing, yet its vacuum step lies 0.26 ± 0.05 V from that of the stack with no layer, for an unknown cause. So the zero of these shifts is unsure by about that much, and those from the blank were mostly more negative than the measured ones.", "threshold_shift_of_all_cells_V": {"mean": -0.447, "standard_error": 0.077, "cells": 127, "mean_from_the_stack_with_no_layer": -0.185}, "r2SCAN": {"vacuum_step_hafnia_less_silica_eV": -2.394, "slab_gap_eV": 1.421, "highest_filled_state_shares": {"Si": 0.04, "O": 0.94, "Hf": 0.0, "Mo": 0.0, "Pr": 0.02}, "lowest_empty_state_shares": {"Si": 0.0, "O": 0.37, "Hf": 0.04, "Mo": 0.57, "Pr": 0.01}, "threshold_shift_V": 0.976, "largest_force_left_eV_per_angstrom": 0.677, "dopants": {"Mo": {"effective_coordination_number": 4.05, "oxygen_bond_angstrom": 1.787, "share_of_its_oxygens_on_Si": 0.06, "share_of_its_oxygens_on_Hf": 0.59}, "Pr": {"effective_coordination_number": 5.87, "oxygen_bond_angstrom": 2.429, "share_of_its_oxygens_on_Si": 0.43, "share_of_its_oxygens_on_Hf": 0.39}}, "Si_O_Si_bridges": 42, "oxygens_on_one_Si": 12, "O_O_bonds": 0}, "structure_from_the_learned_potentials": {"cell_angstrom": [10.5, 10.5, 30.0], "elements": "Si O O Si Si Si Si O O Si Si O Si O O O O O O Si O O Si O O O O Si O Si O Si O O O O O O Si O O O Si O Si O Si Si O Si O Si Si O O Si O O O O O O O Si O Si O O O O O O O O O Hf Hf Hf O O O Hf O Hf O Hf O Hf Hf Hf O O O Hf O O Hf Hf O O Hf Hf O O O Hf O O Hf O O Hf O O O O O Hf Hf O O Hf O O Hf O O Hf Hf O O O O O O O O O O O Hf O O O O Mo O O Pr Pr O Pr O Pr O O O O O O O O O Mo O O O Mo O Mo", "tags": "00011000001101010111011001100101111101110100111110001101111001001010101012121222221222212211211211212121112211121121212211221222211121121121112211111111111111111111111111", "positions_angstrom": [[0.76, 0.581, 5.859], [4.452, 4.374, 8.025], [8.65, 3.185, 6.748], [3.431, 3.709, 12.156], [0.384, 5.352, 9.653], [4.683, 7.5, 6.559], [5.706, 1.906, 5.952], [0.191, 9.733, 6.566], [2.17, 0.05, 5.207], [8.631, 1.666, 6.159], [6.048, 5.999, 10.18], [4.447, 6.449, 9.98], [9.533, 9.768, 7.708], [1.451, 2.437, 15.113], [4.379, 6.017, 5.946], [0.456, 4.574, 11.087], [1.183, 1.844, 6.785], [1.314, 0.803, 11.02], [7.587, 6.531, 18.779], [6.699, 0.392, 13.962], [5.341, 3.475, 5.687], [5.547, 10.327, 9.618], [5.422, 5.734, 13.085], [3.704, 10.429, 7.462], [3.813, 7.754, 7.915], [3.844, 10.491, 11.441], [10.301, 6.849, 9.96], [9.352, 4.511, 7.352], [2.787, 3.875, 6.048], [0.911, 5.245, 12.533], [4.206, 8.718, 5.568], [8.814, 4.875, 14.024], [10.328, 10.038, 9.08], [8.103, 4.353, 12.724], [6.366, 9.803, 15.167], [4.112, 7.874, 16.86], [7.197, 1.58, 5.409], [6.021, 10.218, 12.613], [3.581, 3.412, 9.1], [6.284, 6.273, 11.797], [8.646, 0.603, 7.402], [3.456, 3.998, 10.576], [1.56, 3.396, 6.996], [2.054, 3.38, 8.541], [3.11, 7.002, 9.247], [2.345, 4.656, 12.892], [0.76, 7.778, 10.949], [2.516, 0.693, 12.103], [2.221, 8.024, 10.193], [7.62, 7.162, 7.707], [9.89, 1.242, 5.166], [4.726, 0.668, 8.492], [5.392, 0.418, 11.192], [3.044, 2.191, 12.522], [8.622, 8.436, 7.704], [10.382, 0.077, 10.639], [7.021, 6.933, 9.21], [3.907, 1.836, 9.28], [4.833, 4.233, 12.734], [9.582, 4.357, 8.948], [0.354, 4.46, 6.717], [0.009, 9.113, 11.406], [4.675, 0.869, 5.232], [4.265, 4.461, 6.401], [9.168, 1.047, 10.928], [3.661, 10.243, 5.837], [1.885, 5.836, 9.001], [8.454, 5.859, 7.123], [0.994, 6.846, 12.276], [5.608, 1.663, 7.569], [6.452, 4.495, 9.867], [6.298, 7.531, 6.82], [10.108, 3.11, 19.034], [6.595, 1.619, 24.832], [4.903, 0.261, 18.935], [5.157, 1.618, 23.306], [6.184, 3.552, 15.463], [10.412, 5.113, 23.302], [6.269, 10.367, 23.019], [9.04, 5.112, 24.77], [3.743, 6.873, 22.826], [10.407, 1.617, 23.303], [3.42, 0.492, 15.888], [5.154, 8.619, 23.312], [3.741, 10.371, 22.823], [7.742, 10.366, 24.404], [9.001, 3.358, 22.818], [3.756, 7.016, 20.737], [7.745, 6.865, 24.404], [7.745, 3.362, 24.402], [2.467, 8.68, 21.046], [2.241, 10.371, 19.235], [3.784, 8.623, 24.784], [0.773, 5.216, 18.949], [8.587, 6.27, 14.826], [8.995, 6.868, 22.819], [3.654, 10.378, 20.695], [8.876, 10.227, 20.713], [1.343, 8.618, 24.831], [10.194, 5.097, 20.98], [2.492, 6.868, 24.408], [8.945, 3.498, 20.703], [6.278, 3.366, 23.011], [2.009, 3.776, 19.802], [2.409, 1.576, 21.06], [3.661, 3.242, 20.751], [1.028, 3.365, 23.011], [6.6, 5.114, 24.832], [1.044, 1.564, 19.597], [7.422, 0.634, 19.586], [4.859, 3.244, 19.063], [2.494, 3.365, 24.405], [6.675, 4.736, 17.238], [10.181, 7.02, 19.168], [1.021, 6.867, 23.018], [4.949, 8.697, 21.048], [1.019, 10.368, 23.017], [8.766, 6.892, 20.575], [2.49, 10.369, 24.408], [9.036, 8.617, 24.774], [2.111, 7.437, 15.048], [8.226, 6.035, 16.764], [3.785, 1.618, 24.78], [3.75, 3.364, 22.822], [6.237, 5.035, 19.323], [6.27, 6.868, 23.02], [1.348, 5.115, 24.831], [10.406, 8.618, 23.304], [5.161, 5.115, 23.307], [9.836, 5.05, 17.373], [6.453, 1.937, 17.276], [10.155, 8.594, 21.203], [8.991, 10.368, 22.817], [4.689, 5.058, 21.119], [4.976, 1.604, 21.133], [6.596, 8.617, 24.834], [4.998, 6.667, 19.176], [8.328, 0.208, 14.046], [1.343, 1.621, 24.832], [7.234, 3.111, 19.684], [1.062, 8.623, 19.595], [7.813, 8.18, 16.752], [3.789, 5.116, 24.776], [9.035, 1.612, 24.777], [8.965, 0.453, 16.733], [2.457, 7.235, 16.706], [1.757, 2.091, 17.683], [9.892, 8.864, 15.162], [7.905, 3.035, 10.864], [9.965, 2.709, 16.561], [1.381, 8.371, 17.555], [6.16, 8.558, 18.487], [6.262, 1.903, 14.333], [3.971, 8.966, 14.06], [7.611, 5.196, 20.879], [2.111, 6.637, 19.688], [2.266, 10.278, 13.388], [8.36, 3.8, 15.3], [4.172, 3.23, 16.01], [9.957, 1.655, 21.16], [4.413, 6.919, 13.449], [6.112, 5.253, 14.523], [2.034, 5.546, 17.281], [8.49, 9.634, 15.641], [5.994, 1.868, 11.224], [10.437, 4.802, 13.757], [7.714, 8.615, 20.389], [6.069, 1.706, 18.94], [10.277, 10.367, 19.318], [2.8, 2.062, 16.157]]}, "structure_after_r2SCAN": {"cell_angstrom": [10.5, 10.5, 30.0], "elements": "Si O O Si Si Si Si O O Si Si O Si O O O O O O Si O O Si O O O O Si O Si O Si O O O O O O Si O O O Si O Si O Si Si O Si O Si Si O O Si O O O O O O O Si O Si O O O O O O O O O Hf Hf Hf O O O Hf O Hf O Hf O Hf Hf Hf O O O Hf O O Hf Hf O O Hf Hf O O O Hf O O Hf O O Hf O O O O O Hf Hf O O Hf O O Hf O O Hf Hf O O O O O O O O O O O Hf O O O O Mo O O Pr Pr O Pr O Pr O O O O O O O O O Mo O O O Mo O Mo", "tags": "00011000001101010111011001100101111101110100111110001101111001001010101012121222221222212211211211212121112211121121212211221222211121121121112211111111111111111111111111", "positions_angstrom": [[0.76, 0.581, 5.859], [4.452, 4.374, 8.025], [8.65, 3.185, 6.748], [3.584, 3.677, 12.178], [0.444, 5.323, 9.591], [4.683, 7.5, 6.559], [5.706, 1.906, 5.952], [0.191, 9.733, 6.566], [2.17, 0.05, 5.207], [8.631, 1.666, 6.159], [6.059, 5.973, 10.098], [4.463, 6.438, 9.95], [9.533, 9.768, 7.708], [1.296, 2.202, 14.558], [4.379, 6.017, 5.946], [0.692, 4.483, 10.959], [1.183, 1.844, 6.785], [1.312, 0.852, 10.922], [7.455, 6.607, 18.007], [6.653, 0.257, 13.858], [5.341, 3.475, 5.687], [5.546, 10.284, 9.577], [5.468, 5.88, 13.002], [3.704, 10.429, 7.462], [3.813, 7.754, 7.915], [3.804, 10.448, 11.365], [10.324, 6.794, 9.933], [9.352, 4.511, 7.352], [2.787, 3.875, 6.048], [1.041, 5.134, 12.422], [4.206, 8.718, 5.568], [8.89, 4.906, 13.525], [10.339, 10.019, 9.069], [8.257, 4.374, 12.204], [6.132, 9.875, 15.119], [4.144, 7.9, 16.156], [7.197, 1.58, 5.409], [5.93, 10.095, 12.525], [3.598, 3.416, 9.099], [6.331, 6.266, 11.702], [8.646, 0.603, 7.402], [3.621, 3.99, 10.607], [1.56, 3.396, 6.996], [2.054, 3.38, 8.541], [3.125, 6.988, 9.22], [2.485, 4.628, 12.888], [0.772, 7.723, 10.928], [2.497, 0.707, 12.005], [2.241, 7.976, 10.203], [7.62, 7.162, 7.707], [9.89, 1.242, 5.166], [4.726, 0.668, 8.492], [5.363, 0.364, 11.132], [3.176, 2.152, 12.499], [8.622, 8.436, 7.704], [10.399, 0.046, 10.619], [7.041, 6.943, 9.204], [3.906, 1.832, 9.283], [4.978, 4.206, 12.933], [9.582, 4.357, 8.948], [0.354, 4.46, 6.717], [0.066, 9.084, 11.388], [4.675, 0.869, 5.232], [4.265, 4.461, 6.401], [9.165, 0.975, 10.94], [3.661, 10.243, 5.837], [1.919, 5.836, 8.912], [8.454, 5.859, 7.123], [0.976, 6.738, 12.222], [5.608, 1.663, 7.569], [6.413, 4.473, 9.751], [6.298, 7.531, 6.82], [9.94, 3.169, 18.394], [6.459, 1.738, 24.18], [4.883, 0.258, 18.344], [5.021, 1.737, 22.654], [6.012, 3.593, 14.93], [10.277, 5.232, 22.65], [6.134, 10.486, 22.367], [8.904, 5.231, 24.118], [3.608, 6.992, 22.175], [10.271, 1.736, 22.651], [3.344, 0.434, 15.616], [5.019, 8.738, 22.66], [3.606, 10.49, 22.172], [7.607, 10.485, 23.752], [8.866, 3.477, 22.167], [3.679, 7.14, 20.079], [7.609, 6.984, 23.752], [7.61, 3.482, 23.75], [2.368, 8.793, 20.388], [2.14, 10.502, 18.602], [3.648, 8.742, 24.132], [0.628, 5.313, 18.338], [8.782, 6.374, 14.192], [8.859, 6.987, 22.167], [3.571, 10.476, 20.041], [8.752, 10.331, 20.05], [1.207, 8.737, 24.179], [10.046, 5.209, 20.32], [2.357, 6.987, 23.756], [8.794, 3.606, 20.045], [6.142, 3.485, 22.359], [1.821, 3.851, 19.23], [2.318, 1.673, 20.439], [3.512, 3.365, 20.101], [0.893, 3.484, 22.359], [6.465, 5.233, 24.18], [0.926, 1.676, 19.007], [7.374, 0.868, 19.017], [4.667, 3.312, 18.422], [2.358, 3.484, 23.753], [6.499, 4.646, 16.714], [10.086, 7.142, 18.507], [0.886, 6.986, 22.366], [4.834, 8.815, 20.501], [0.884, 10.488, 22.366], [8.619, 7.045, 19.845], [2.354, 10.488, 23.756], [8.9, 8.736, 24.122], [2.029, 7.452, 14.551], [8.043, 5.962, 16.021], [3.65, 1.737, 24.128], [3.615, 3.483, 22.171], [6.095, 5.174, 18.668], [6.134, 6.987, 22.368], [1.213, 5.234, 24.179], [10.271, 8.737, 22.652], [5.026, 5.234, 22.655], [9.708, 5.124, 16.778], [6.314, 2.046, 16.737], [10.015, 8.682, 20.564], [8.856, 10.487, 22.165], [4.56, 5.179, 20.461], [4.869, 1.722, 20.484], [6.46, 8.736, 24.182], [4.899, 6.863, 18.519], [8.252, -0.169, 13.634], [1.207, 1.74, 24.181], [7.013, 3.271, 19.164], [0.963, 8.727, 18.972], [8.063, 8.167, 16.095], [3.653, 5.235, 24.124], [8.9, 1.731, 24.125], [9.017, 0.563, 16.214], [2.462, 7.215, 16.166], [1.653, 2.249, 17.114], [10.449, 9.127, 14.877], [7.865, 2.898, 10.551], [9.932, 2.843, 15.933], [1.466, 8.415, 17.002], [6.085, 8.676, 17.475], [6.477, 1.856, 14.038], [3.977, 9.04, 13.827], [7.493, 5.374, 20.199], [1.996, 6.7, 19.109], [2.171, 10.302, 13.266], [8.234, 3.973, 14.813], [4.033, 3.187, 15.402], [9.854, 1.775, 20.534], [4.303, 6.92, 13.193], [6.261, 5.608, 14.428], [1.975, 5.544, 16.712], [8.883, 9.592, 15.209], [5.976, 1.808, 11.197], [10.507, 4.561, 13.553], [7.611, 8.771, 19.534], [5.925, 1.809, 18.396], [10.185, 10.453, 18.703], [2.676, 2.004, 15.616]]}, "notes_on_the_results": {"known_limit": "Where our DFT code holds a lanthanide's 4f shell in the core, it uses pslibrary's PAW files with an added f projector. That projector was set by agreement with VASP, so a repeat in VASP isn't wholly independent. "}, "run_times": ["melt and quench of 2 cells with the learned potential PET-MAD, 64 runs (170 atoms): 4,188 to 8,327 s each on 4 vCPUs (AMD EPYC).", "r²SCAN relaxation in our DFT code, 128 runs (170 atoms): 178 to 1,289 s each on 16 vCPUs (AMD EPYC, Intel Xeon).", "HSE06 single point in our DFT code, 4 runs (170 atoms): 519 to 1,327 s each on 16 vCPUs (AMD EPYC, Intel Xeon)."]}